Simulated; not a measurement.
{"formula": "LaNi", "space_group": "Cmcm", "property": "relaxed structure and ground state", "method": {"name": "r²SCAN", "program": "ABINIT 10.8.3", "in_general": "The crystal is relaxed with density functional theory in ABINIT, a plane-wave PAW code, using r²SCAN, a meta-GGA functional, with spin. DFT starts from a learned potential's guess (PET-MAD or PET-OMat) where that lies near the starting structure, and from the starting structure too where the guess goes far. A few collinear magnetic orders are tried wherever a moment survives, and the relaxation keeps the starting symmetry unless such an order lowers it. All this is at 0 K, for perfectly ordered crystals, without zero-point energy, spin–orbit coupling, a Hubbard U or long-range dispersion forces. ABINIT's PAW files are the JTH set, which was made with PBE."}, "values": {"volume_Å3_per_atom": 22.77, "density_g_per_cm3": 7.21, "formation_energy_eV_per_atom": -0.266, "band_gap_eV": 0.0, "magnetic_order": "none"}, "structure": {"cell": {"a": 3.828, "b": 10.953, "c": 4.344}, "sites": [["La", "4c", 0, 0.133, 0.25], ["Ni", "4c", 0, 0.4269, 0.25]], "relaxed_in": "r²SCAN", "starting_structure": "a calculated one from the Materials Project", "before_relaxation": {"space_group": "Cmcm", "cell": {"a": 3.81, "b": 10.904, "c": 4.363}, "sites": [["La", "4c", 0, 0.1335, 0.25], ["Ni", "4c", 0, 0.4272, 0.25]]}}, "notes_on_the_results": {"notes": ["Relaxed LaNi: space group Cmcm, 4 atoms in the primitive cell, 22.77 Å³ per atom, 7.21 g/cm³", "Neighbours: La has 7 Ni (2 at 2.96, 4 at 2.97 and 1 at 3.22 Å) and 8 La (2 at 3.63, 2 at 3.83 and 4 at 3.87 Å). Ni has 2 Ni at 2.70 Å and 7 La (2 at 2.96, 4 at 2.97 and 1 at 3.22 Å).", "Formation energy: −0.266 eV per atom, from double hcp La (space group P6_3/mmc) and ferromagnetic fcc Ni (space group Fm-3m).", "Magnetism: no moments. No lower state came from starting with parallel or opposed spins.", "Band gap (r²SCAN): none, so it is a metal. The density of states at the Fermi level, averaged over about 0.1 eV, is 0.79 per eV per atom."]}, "run_times": {"this_calculation": ["ABINIT, r²SCAN single point, 15 runs (light settings): from 1.8 min (4 atoms, 240 k-points) to 12 min (8 atoms, 120 k-points, spin-polarised) on 16 vCPUs, summing to 93 min.", "The learned potential PET-OMat, finite-difference Hessian to precondition DFT's relaxation, 2 runs (4 atoms): 9 to 12 s each on 4 vCPUs (AMD EPYC).", "ABINIT, r²SCAN relaxation, 2 runs (4 atoms): 7.1 min (216 k-points, 4 steps) and 39 min (1,200 k-points, 3 steps) on 16 vCPUs.", "ABINIT, r²SCAN single point with band energies (4 atoms, 480 k-points, bands at 238 k-points): 9.0 min on 16 vCPUs (Intel Xeon).", "Together these used 39 vCPU-hours."]}}